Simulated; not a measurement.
{"formula": "Ca3Pd7P4", "space_group": "C2/m", "property": "optical response and colour of a metal", "method": {"name": "r²SCAN", "program": "dft", "known_error": "In our tests on 21 metals, its reflectance near 633 nm missed the measured one by 4 percentage points in the median, but by 19 to 28 in copper, TiN and AuAl₂, and in an earlier test by 38 in VN."}, "notes": ["The spectrum is that of independent particles, without local fields or spin–orbit coupling. The free electrons' damping isn't calculated, but taken as 0.1 eV. The transitions between bands are smeared by 0.1 eV, and their lifetimes, which would smooth peaks and dips, are left out.", "A reflectance is a flat surface's at normal incidence, and the colour is that of its mirror reflection in daylight. They and ε are means over polarisations. The film is free-standing and has that mean ε, and the sunlight is AM1.5G. The sphere is far smaller than the wavelength, and a value for a range is a mean over photon energy.", "The lowest plasmon is taken as the first energy at which ε₁ rises through zero with an ε₂ under 2, or under 5 if that zero is sharp. The strongest peak of energy loss can lie far higher. Over 8 eV ε₁ often grazes zero, so the plasmon can be many eV wide, and another zero could have counted. Its energy hasn't been tested against measurement."], "structure": {"cell": {"a": 15.393, "b": 4.018, "c": 9.342, "beta": 125.5}, "sites": [["Ca", "2a", 0, 0, 0], ["Ca", "4i", 0.3263, 0, 0.3269], ["Pd", "2c", 0, 0, 0.5], ["Pd", "4i", 0.1738, 0, 0.4175], ["Pd", "4i", 0.3022, 0, 0.9621], ["Pd", "4i", 0.4906, 0, 0.7271], ["P", "4i", 0.1067, 0, 0.8194], ["P", "4i", 0.3333, 0, 0.7302]], "relaxed_in": "r²SCAN", "starting_structure": "a calculated one from the Open Quantum Materials Database"}, "values": {"unscreened_plasma_energy_of_free_electrons_eV": 2.76, "least_unscreened_plasma_energy_over_polarisations_eV": 2.07, "polarisation_of_plasmon_and_onset": "in the direction in which the crystal conducts best", "lowest_plasmon_eV": 15.24, "interband_onset_eV": null, "reflectance_percent": {"450 nm": 41, "550 nm": 43, "633 nm": 45, "650 nm": 45}, "permittivity_at_633_nm": {"ε1": 2.3, "ε2": 13}, "interband_ε2": {"0.5 eV": 59, "0.75 eV": 39, "1 eV": 27, "1.25 eV": 20, "1.5 eV": 15, "2 eV": 13, "3 eV": 9.6, "5 eV": 5.8}, "colour_CIELAB": {"L*": 72, "a*": 0, "b*": 3, "C*": 3}, "sunlight_absorbed_by_an_opaque_piece_percent": 49, "daylight_through_a_10_nm_film_percent": 34, "width_of_hyperbolic_range_eV": 0.0, "absorption_of_a_small_sphere_in_water_um2_per_um3": {"400 to 700 nm": 19, "700 to 1350 nm": 7.7}, "mean_interband_ε2_from_800_to_2500_nm": 30}, "ground_state": {"method": "r²SCAN", "program": "dft", "energy_above_hull_meV_per_atom": 45, "magnetic_order": "none"}, "notes_on_the_results": {"notes": ["The free electrons' plasma energy is 2.76 eV (3.4 along b, 2.6 along a and 2.1 perpendicular to the ab plane). The plasmon is given for light polarised in the direction in which the crystal conducts best. That polarisation's ε₁ first rises through zero at 1.72 eV, but with an ε₂ of 12 that is too damped to count as a plasmon. The lowest zero that is sharp, or has little loss, is the plasmon at 15.24 eV.", "For light polarised in the direction in which the crystal conducts best, the ε₂ of the transitions between bands is already over 1 at 0.3 eV, the lowest energy that is looked at, so no onset is given. A clear window, in which it stays under 1 just above the plasmon, is looked for only where the plasmon lies under 5 eV.", "At 633 nm, by axis, ε is −0.53 + 11i nearly perpendicular to the ab plane, 1.9 + 13i along b and 5.6 + 17i at 7° from a. Depending on the polarisation, the reflectance runs from 44 to 47%, a contrast of 3 points.", "The absorption of a small sphere of it in water has no strong, clear peak between 0.5 and 5 eV, but rises to 61 μm² per μm³ by 5 eV. The sphere's plasmon needs ε₁ near −3.5 and a small ε₂.", "From 0.94 eV to 1.99 eV, ε₁ is negative for one polarisation and positive for another, and that is the widest of several such stretches. But to count as hyperbolic it has to be larger in size than ε₂ in both, and no such range is 0.05 eV wide. Within that stretch it comes nearest at 1.56 eV, where ε is −6.4 + 17i nearly perpendicular to the ab plane and 6.9 + 13i at 7° from a."]}, "run_times": {"this_property": ["r²SCAN single point with independent-particle optics (14 atoms, 288 k-points, 210 bands, k·p interpolation between the k-points): 93 s on 16 vCPUs (AMD EPYC)."]}}